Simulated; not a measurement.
{"formula": "Ag2Au4In", "space_group": "I4/mmm", "property": "Mössbauer parameters", "of": {"nucleus": "197Au"}, "method": {"name": "r²SCAN", "program": "dft", "known_error": "Those of linear gold(I) were 11 to 38% too small, and those of square-planar gold(III) up to 1.9 mm/s off, most of all where the measured one is near zero."}, "notes": ["Spin–orbit coupling is left out, which can move the gradients at and beside Au and In. In our tests it moved some heavy elements' by next to nothing, and Bi's in Bi₂Se₃ by over half."], "structure": {"cell": {"a": 6.9, "c": 5.635}, "sites": [["Ag", "4d", 0, 0.5, 0.25], ["Au", "8h", 0.2929, 0.2929, 0], ["In", "2a", 0, 0, 0]], "relaxed_in": "r²SCAN", "starting_structure": "a calculated one from the Alexandria database"}, "values": {"sites": {"Au": {"isomer_shift_mm_per_s": null, "quadrupole_splitting_mm_per_s": -1.15, "Vzz_1e21_V_per_m2": -10.0, "asymmetry": 0.74, "Vzz_axis": "at right angles to c"}}}, "ground_state": {"method": "r²SCAN", "program": "dft", "energy_above_hull_meV_per_atom": 83, "magnetic_order": "none"}, "notes_on_the_results": {"notes": ["The parameters are for atoms at rest. Velocities are for the γ ray of 77.3 keV. The splitting has the sign of eQVzz, for the ground level's tabulated quadrupole moment Q of +547 mb (Stone, IAEA, INDC(NDS)-0833, 2021).", "At Au the isomer shift comes out as +1.67 mm/s.", "By Löwdin's projections in the DFT code, Au's d orbitals hold 9.76 electrons, and dxy + dx²−y² − (dxz + dyz)/2 − dz² is −0.01, with z along the axis of Vzz. These counts move charge from anions to cations, so they compare only between sites with like neighbours, and to about 0.03 electron. A positive imbalance makes Vzz more positive, but uneven p orbitals, which aren't counted, often outweigh it.", "The isomer shift is against a source in Pt, from the density at the nucleus by a straight line that is fitted to the measured shifts of 12 sites. It misses those by nearly a fifth of their range, so the shift isn't given as a value.", "The remaining notes are on the crystal's structure and ground state.", "The crystal's relaxation began in space group C2/m with 7 atoms in the primitive cell, and ended within 0.03 Å of the higher symmetry of space group I4/mmm."]}, "run_times": {"this_property": ["r²SCAN single point with electric field gradients (7 atoms, 2,880 k-points): 77 s on 16 vCPUs (Intel Xeon).", "r²SCAN single point with electric field gradients on a coarser k-mesh as a check (7 atoms, 1,372 k-points): 97 s on 4 vCPUs (Intel Xeon).", "r²SCAN single point (7 atoms, 9×9×9 k-mesh): 11 s on 16 vCPUs (AMD EPYC).", "Together these used 30 vCPU-minutes."]}}